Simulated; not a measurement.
{"series": "Exchange of hydroxide, oxide or water for C₆H₆O₂, to give M(VI) with 3 × catecholate, at a net charge of 0", "what_changes": "the element M", "about": "These values are gathered from the members' own records, and the series may have further members that aren't given here. A pair of members is compared in the methods that have both. The methods disagree on it if two put it in opposite orders, each by more than any stated margin, and it's otherwise too close to tell if one is within that margin. Signs are counted likewise. A percentage is null where the mean size is within the margin. Agreement between methods doesn't show that they're right.", "quantities": [{"quantity": "log₁₀ K of exchange, with 12 outer waters", "methods_and_checks": ["Single points in def2-TZVPD and SMD water, with any CCSD(T) in a local approximation (DLPNO) and near its basis limit, on B3LYP-D4's structures and vibrations of the lowest forms that a learned potential proposed, at 25 °C. Any CCSD(T) has ωB97M-V's outer waters. All methods share their arrangements, which scatter by about 6 kJ/mol a solute, so small differences between members may be chance. We found too few measured constants of this sort to check it. As a rough guide, this is the check of our binding constants. Against 553 binding constants that were measured, or follow from measured constants, ωB97M-V's values with 12 outer waters were 2.5 powers of ten off on average (50% of their mean size), with a mean error of +1.8."], "members": [{"member": "Mo", "note": "[MoO₂(C₆H₅O₂)₂] + C₆H₆O₂ ⇌ [MoO(C₆H₄O₂)(C₆H₅O₂)₂] + H₂O.", "ωB97M-V": -8.7, "PBE0-D3(BJ)": -5.2, "r²SCAN-D4": -3.9}, {"member": "W", "note": "[WO(C₆H₄O₂)(C₆H₅O₂)(OH)] + C₆H₆O₂ ⇌ [WO(C₆H₄O₂)(C₆H₅O₂)₂] + H₂O.", "ωB97M-V": -5.0, "PBE0-D3(BJ)": -4.6, "r²SCAN-D4": -4.9}], "agreement": {"margin": 0.5, "all methods": {"on_each_member's_sign": {"agree": 2, "disagree": 0}, "on_each_pair's_order": {"agree": 0, "disagree": 1}}, "PBE0-D3(BJ) against ωB97M-V": {"on_each_member's_sign": {"agree": 2, "disagree": 0}, "on_each_pair's_order": {"agree": 1, "disagree": 0}, "mean_difference": 1.95, "mean_absolute_difference_as_percent_of_the_mean_size": 28.5, "mean_absolute_difference_in_changes_between_members_as_percent_of_their_mean_size": 83.8}, "r²SCAN-D4 against ωB97M-V": {"on_each_member's_sign": {"agree": 2, "disagree": 0}, "on_each_pair's_order": {"agree": 0, "disagree": 1}, "mean_difference": 2.45, "mean_absolute_difference_as_percent_of_the_mean_size": 35.8, "mean_absolute_difference_in_changes_between_members_as_percent_of_their_mean_size": 127.0}}}, {"quantity": "log₁₀ K of exchange, with no outer waters", "methods_and_checks": ["Single points in def2-TZVPD and SMD water, with any CCSD(T) in a local approximation (DLPNO) and near its basis limit, on B3LYP-D4's structures and vibrations of the lowest forms that a learned potential proposed, at 25 °C. Each species' form was chosen by ωB97M-V, allowing for outer waters, and so needn't be its lowest without them, or in another method. We found too few measured constants of this sort to check it. As a rough guide, this is the check of our binding constants. Against 553 binding constants that were measured, or follow from measured constants, ωB97M-V's values with no outer waters were 9.3 powers of ten off on average (185% of their mean size), with a mean error of +9.3."], "members": [{"member": "Mo", "note": "[MoO₂(C₆H₅O₂)₂] + C₆H₆O₂ ⇌ [MoO(C₆H₄O₂)(C₆H₅O₂)₂] + H₂O.", "ωB97M-V": -2.9, "PBE0-D3(BJ)": 0.5, "r²SCAN-D4": 2.5, "LC-ωPBE-D3(BJ)": -3.7}, {"member": "W", "note": "[WO(C₆H₄O₂)(C₆H₅O₂)(OH)] + C₆H₆O₂ ⇌ [WO(C₆H₄O₂)(C₆H₅O₂)₂] + H₂O.", "ωB97M-V": -1.7, "PBE0-D3(BJ)": -1.0, "r²SCAN-D4": -1.3, "LC-ωPBE-D3(BJ)": -1.2}], "agreement": {"margin": 0.5, "all methods": {"on_each_member's_sign": {"agree": 1, "disagree": 1}, "on_each_pair's_order": {"agree": 0, "disagree": 1}}, "PBE0-D3(BJ) against ωB97M-V": {"on_each_member's_sign": {"agree": 1, "disagree": 0, "too_close_to_tell": 1}, "on_each_pair's_order": {"agree": 0, "disagree": 1}, "mean_difference": 2.05, "mean_absolute_difference_as_percent_of_the_mean_size": 89.1, "mean_absolute_difference_in_changes_between_members_as_percent_of_their_mean_size": 225.0}, "r²SCAN-D4 against ωB97M-V": {"on_each_member's_sign": {"agree": 1, "disagree": 1}, "on_each_pair's_order": {"agree": 0, "disagree": 1}, "mean_difference": 2.9, "mean_absolute_difference_as_percent_of_the_mean_size": 126.1, "mean_absolute_difference_in_changes_between_members_as_percent_of_their_mean_size": 416.7}, "LC-ωPBE-D3(BJ) against ωB97M-V": {"on_each_member's_sign": {"agree": 2, "disagree": 0}, "on_each_pair's_order": {"agree": 1, "disagree": 0}, "mean_difference": -0.15, "mean_absolute_difference_as_percent_of_the_mean_size": 28.3, "mean_absolute_difference_in_changes_between_members_as_percent_of_their_mean_size": 108.3}}}, {"quantity": "the product's shortest bond from the centre to that ligand, in Å", "methods_and_checks": ["B3LYP-D4 in C-PCM water, with no outer waters. Each species' form was chosen by ωB97M-V, allowing for outer waters, and so needn't be its lowest without them, or in another method."], "members": [{"member": "Mo", "note": "In [MoO(C₆H₄O₂)(C₆H₅O₂)₂].", "B3LYP-D4": 1.898}, {"member": "W", "note": "In [WO(C₆H₄O₂)(C₆H₅O₂)₂].", "B3LYP-D4": 1.893}]}]}